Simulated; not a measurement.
{"formula": "Y3Sn2", "space_group": "P4/mbm", "property": "Mössbauer parameters", "of": {"nucleus": "119Sn"}, "method": {"name": "r²SCAN", "program": "dft", "known_error": "These runs use the DFT code's usual PAW data, as the ground state did."}, "notes": ["The parameters are for atoms at rest. Velocities are for the γ ray of 23.87 keV. The splitting has the sign of eQVzz, for the excited level's tabulated quadrupole moment Q of −132 mb (Stone, IAEA, INDC(NDS)-0833, 2021).", "The hyperfine field rests on the calculated magnetic order, leaves out its orbital and dipolar parts, and isn't given as a value. At Sb in Pd₂MnSb it was 15% too large (Phys. Rev. C 13, OSTI 7362589).", "The isomer shift is against CaSnO₃ or SnO₂, from the density at the nucleus by a straight line that is fitted to the measured shifts of 27 sites. How well it ranks similar crystals hasn't been tested.", "Spin–orbit coupling is left out, which can move the gradients at and beside Sn. In our tests it moved some heavy elements' by next to nothing, and Bi's in Bi₂Se₃ by over half.", "The gradients are those of the magnetic state, whose order, uneven filling of the orbitals or slight distortion can give a site a gradient or an asymmetry that the structure's symmetry forbids."], "caution": "The crystal's structure or ground state is in some doubt; see the notes after the results.", "structure": {"cell": {"a": 8.036, "c": 4.421}, "sites": [["Y", "2a", 0, 0, 0], ["Y", "4h", 0.1692, 0.6692, 0.5], ["Sn", "4g", 0.3677, 0.8677, 0]], "relaxed_in": "r²SCAN", "starting_structure": "a calculated one from the Alexandria database"}, "values": {"sites": {"Sn": {"isomer_shift_mm_per_s": 1.81, "quadrupole_splitting_mm_per_s": -1.31, "Vzz_1e21_V_per_m2": 15.7, "asymmetry": 0.22, "Vzz_axis": "at right angles to c (towards a neighbouring Sn)", "contact_hyperfine_field_T": null}}}, "ground_state": {"method": "r²SCAN", "program": "dft", "energy_above_hull_meV_per_atom": 79, "magnetic_order": "antiferromagnetic"}, "notes_on_the_results": {"notes": ["At Sn the calculation gives a contact hyperfine field of −0.2 to +0.1 T, counted as positive along the crystal's net spin moment.", "By Löwdin's projections in the DFT code, Sn's valence shell holds 1.34 s and 3.24 p electrons, of which the p orbital along the axis of Vzz holds 0.93 electrons, and the two across it 1.16 each on average. These counts move charge from anions to cations, so they compare only between sites with like neighbours, and to about 0.03 electron. In our tests such counts followed large changes of a gradient, but not always those of about 10%. In a few test crystals an s electron was worth about +3.6 mm/s of shift, and a p electron −0.4.", "The remaining notes are on the crystal's structure and ground state.", "Only some starts reach its moments, and DFT often gives such a metal moments that the real one lacks, so this one's may not be real."]}, "run_times": {"this_property": ["r²SCAN single point with electric field gradients (10 atoms, 1,408 k-points, spin-polarised): 7.6 min on 16 vCPUs (Intel Xeon).", "r²SCAN single point with electric field gradients on a coarser k-mesh as a check (10 atoms, 648 k-points, spin-polarised): 6.6 min on 16 vCPUs (Intel Xeon).", "r²SCAN single point, 2 runs (10 atoms, 300 k-points, spin-polarised): 56 to 58 s each on 16 vCPUs (AMD EPYC).", "Together these used 4.3 vCPU-hours."]}}